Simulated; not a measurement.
{"formula": "Rb2SrMgI6", "space_group": "R-3", "property": "orbital make-up of the electronic states", "method": {"name": "r²SCAN+rVV10, with Löwdin's projections of the states", "program": "our DFT code", "known_error": "In our tests on 61 crystals, our DFT code and VASP agreed within 0.05 eV on a centre and 1 point on a share nine times in ten, but another choice of orbitals often changes a share by 10 to 60% of itself, and typically moves a centre by 0.1 eV, or by 0.3 for an early metal's d and 0.7 for a metal's p."}, "notes": ["Our DFT code projects the states on free atoms' orbitals, made orthogonal by Löwdin's method, and our own script averages over energy, so counts and shares are approximate.", "A shell's centre is the mean energy of the middle 80% of its filled states, over all its element's atoms, and its marks are the means around their 10% and 90% points. Its count includes its share of the bonds, so a formally empty shell has one too.", "Energies are from the valence-band top, and states are counted down to −17 eV. A shell may have gaps between its marks, so its centre is a mean and needn't be a level. Weight in a distant band can pull a mark far out, and the centre too.", "The shares of the highest filled and the lowest empty state are means over any states that are degenerate with them. Those within 0.3 eV can differ, since a flatter band nearby can outweigh that state.", "The empty d shell of Sr is projected on for the shares, and not for the counts.", "The d shell of Sr is wide enough to take in part of the neighbours' states, so its weight in the filled states can be too high.", "These states are calculated without spin–orbit coupling, which would split I 5p and Rb 4p.", "The remaining notes are on the crystal's structure and ground state.", "The gap of a halide in r²SCAN+rVV10 is typically 25 to 35% too narrow, by our tests.", "With spin–orbit coupling a gap in r²SCAN+rVV10 is usually too narrow, so it needn't be nearer the real one than the gap without."], "caution": "Some of these results are doubtful; see the notes after them.", "structure": {"cell": {"a": 8.594, "c": 20.11}, "sites": [["Rb", "6c", 0, 0, 0.2634], ["Sr", "3a", 0, 0, 0], ["Mg", "3b", 0, 0, 0.5], ["I", "18f", 0.0229, 0.4315, 0.2484]], "relaxed_in": "r²SCAN+rVV10", "starting_structure": "a calculated one from the Alexandria database"}, "values": {"filled_shells": {"Rb 4p": {"electrons_per_atom": 6.0, "centre_eV": -9.83, "lower_mark_eV": -9.9, "upper_mark_eV": -9.8}, "I 5p": {"electrons_per_atom": 5.7, "centre_eV": -1.05, "lower_mark_eV": -2.3, "upper_mark_eV": -0.2}}, "shares_within_0.3_eV_of_the_valence_band_top_percent": {"I 5p": 98, "Sr 4d": 1, "the rest": 1}, "shares_within_0.3_eV_of_the_conduction_band_bottom_percent": {"Sr 4d": 23, "I 5p": 10, "the rest": 67}, "shares_of_the_highest_filled_state_percent": {"I 5p": 99, "the rest": 1}, "shares_of_the_lowest_empty_state_percent": {"I 5p": 6, "the rest": 94}}, "ground_state": {"method": "r²SCAN+rVV10", "program": "our DFT code", "energy_above_hull_meV_per_atom": 45, "magnetic_order": "none"}, "notes_on_the_results": {"notes": ["The highest energy at which Rb 4p holds most of the states is −9.77 eV, and the next band begins 6.25 eV above that.", "The rest of the states lies in shells that aren't named, such as most elements' outer s, or in no orbital, as between the atoms. At the conduction-band bottom it is so large that the named shells are a poor description. Most metals' empty p shells aren't projected on, so their neighbours' counts and shares take in part of that weight.", "The remaining notes are on the crystal's structure and ground state.", "The crystal's relaxation began in space group R3 with 10 atoms in the primitive cell, and ended within 0.03 Å of the higher symmetry of space group R-3."]}, "run_times": {"this_property": ["Our DFT code, r²SCAN+rVV10 single point with density of states, 2 runs (10 atoms, 4×4×4 k-mesh, 8×8×8 k-mesh for the density of states): 27 to 71 s each on 16 vCPUs.", "Of these, the runs added for the analysis of the shells (methods run: r²SCAN+rVV10) used 7.2 vCPU-minutes.", "Of these, the runs added for the analysis of the band edges (methods run: r²SCAN+rVV10) used 19 vCPU-minutes.", "A calculation may also rest on runs that weren't added for it."]}}